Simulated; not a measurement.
{"formula": "Nb3AlC2", "space_group": "P6_3/mmc", "property": "relaxed structure and formation energy", "method": {"name": "r²SCAN", "program": "dft", "known_error": "On alloys and other crystals with few anions or none in our tests, it missed measured formation enthalpies by 0.05 eV per atom and volumes by 1.5% on average. Its competing phases and elements may have used any of our builds. Put on one zero, their energies agreed within 0.13 meV per atom in nine of ten, but about one magnetic run in fifty ended in another state."}, "notes": ["A learned potential took the relaxation's first steps, and DFT finished it. No distortion of lower symmetry was looked for, except any that an order of spins or orbitals brings, so the crystal may be unstable against one.", "The hull is built from a list of measured and predicted phases of these elements, in the same method. Most of those were relaxed by a learned potential and then loosely by DFT, which in a few left the potential's cell as it was.", "In our tests the cohesive energies of 22 transition metals missed by 0.4 eV per atom on average, and a compound carries its elements' errors in proportion.", "The states at the Fermi level are averaged over about 0.1 eV.", "A label such as Nb1 counts that element's sites, in the structure's order.", "The formation energy is relative to bcc Nb, fcc Al and graphite.", "Our list of phases has no other structure of this formula, so none was compared.", "The relaxed crystal is itself among the listed phases, one from the Materials Project."], "values": {"formation_energy_eV_per_atom": -0.641, "energy_above_hull_meV_per_atom": 0, "cohesive_energy_eV_per_atom": 6.99, "band_gap_eV": 0.0, "states_at_fermi_level_per_eV_per_atom": 0.24, "unenhanced_sommerfeld_coefficient_mJ_per_K2_per_mol_of_atoms": 0.56, "density_g_per_cm3": 6.79, "volume_Å3_per_atom": 13.44, "magnetic_order": "none", "dimensions_of_bonding": 3, "is_polar": false, "nearest_neighbours_Å": {"Nb–C": 2.18, "Nb–Al": 2.87}, "neighbours": {"Nb1": "6 C at 2.23 Å and 12 Nb (6 at 3.11 and 6 at 3.13 Å) [NbC₆ octahedron]", "Nb2": "3 C at 2.18 Å, 3 Al at 2.87 Å and 9 Nb (6 at 3.11 and 3 at 3.13 Å)", "Al": "6 Nb at 2.87 Å and 6 Al at 3.11 Å [anticuboctahedron]", "C": "6 Nb (3 at 2.18 and 3 at 2.23 Å) [CNb₆ octahedron]"}, "lowest_mixture_of_other_formulas": [{"formula": "Nb6C5", "space_group": "P3_112", "share_of_atoms": 0.647, "formation_energy_eV_per_atom": -0.702, "structure_is_by_analogy": true}, {"formula": "Nb3Al2C", "space_group": "P4_132", "share_of_atoms": 0.235, "formation_energy_eV_per_atom": -0.555, "structure_is_from": "the Materials Project"}, {"formula": "NbAl3", "space_group": "I4/mmm", "share_of_atoms": 0.118, "formation_energy_eV_per_atom": -0.481, "structure_is_from": "the Materials Project"}], "energy_above_that_mixture_meV_per_atom": 0}, "structure": {"cell": {"a": 3.113, "c": 19.222}, "sites": [["Nb", "2a", 0, 0, 0], ["Nb", "4f", "1/3", "2/3", 0.1335], ["Al", "2b", 0, 0, 0.25], ["C", "4f", "1/3", "2/3", 0.5688]], "relaxed_in": "r²SCAN", "before_relaxation": {"source": "a calculated one from the Materials Project", "space_group": "P6_3/mmc", "cell": {"a": 3.133, "c": 19.202}, "sites": [["Nb", "2a", 0, 0, 0], ["Nb", "4f", "1/3", "2/3", 0.1338], ["Al", "2b", 0, 0, 0.25], ["C", "4f", "1/3", "2/3", 0.5695]]}}, "notes_on_the_results": {"notes": ["Through its 6 C, Nb1 shares edges with 12 Nb, and corners with 6 Nb (Nb–C–Nb 178°). Through its 3 C, Nb2 shares edges with 3 Nb, and corners with 9 Nb (Nb–C–Nb 91 to 178°). That count leaves out Al.", "No lower state came from starting with parallel spins.", "It has no gap, as the valence and conduction bands overlap, by at least 0.55 eV."]}, "run_times": {"relaxation_and_ground_state": ["The learned potential PET-MAD, first guess at the structure, which DFT may not use (12 atoms): 12 s on 4 vCPUs (Intel Xeon).", "r²SCAN single point, 5 runs (12 atoms): from 7 s (768 k-points) to 17 s (242 k-points, spin-polarised, light settings) on 4 vCPUs, summing to 63 s.", "r²SCAN relaxation, 2 runs (12 atoms, 5 steps): 7 s (288 k-points) and 10 s (768 k-points) on 16 vCPUs (AMD EPYC).", "r²SCAN single point with band energies, 2 runs (12 atoms, 338 k-points): 7 s (bands at 153 k-points) and 13 s (bands at 447 k-points) on 16 vCPUs (AMD EPYC).", "r²SCAN single point with band energies, 2 runs (12 atoms, 338 k-points): 7 s (bands at 20 k-points) and 12 s (bands at 10 k-points) on 4 vCPUs (AMD EPYC).", "Together these used 16 vCPU-minutes."]}}